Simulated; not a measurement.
{"title": "Selective deposition: binding and first reactions of Hf(MeCp)₂Me(OMe) [methoxo(methyl)bis(methylcyclopentadienyl)hafnium] on amorphous MoO₃ with 4.1 OH per nm² (a model of molybdenum's native oxide)", "notation": "A star marks what is bound to the surface. MeCp is methylcyclopentadienyl, Me is methyl and OMe is methoxo.", "series": [{"series": "Selective deposition: Hf(MeCp)₂Me(OMe) [methoxo(methyl)bis(methylcyclopentadienyl)hafnium] on each surface", "what_changes": "the surface"}, {"series": "Selective deposition: each precursor on amorphous MoO₃ with 4.1 OH per nm² (a model of molybdenum's native oxide)", "what_changes": "the precursor"}], "method": {"slab": "The slab is a free film of fixed area, which a learned potential quenched from the melt, gave three split water molecules on top, and annealed. r²SCAN+rVV10 then relaxed it, and found no lower form in three anneals of 2 ps from 600 K. Its lower part is held, and its back is bare. For this record DFT relaxed all but the 43 held atoms of the slab's 105 (Mo₂₄H₆O₇₅), in a periodic cell of 13.00 by 13.00 Å at 120° (1.46 nm²) that is 35 Å high.", "dft": "Plane-wave PAW DFT, with a cutoff of 540 eV (around which the plane waves fade out), the Γ point alone, Gaussian smearing of 0.01 eV and a dipole correction. Each gas is one molecule in a box, at the same cutoff. Structures were converged on r²SCAN+rVV10's own forces, to 0.03 eV/Å unless a doubt says otherwise, by our optimiser, in which a learned potential only chooses the next point. Each energy is then a single point with a search for lower electronic states, magnetic ones included. The values in HSE06-D3(BJ), optB88-vdW and rev-vdW-DF2 are such single points on r²SCAN+rVV10's structures, and not those methods' own minima or saddles. ωB97M-V was run only where r²SCAN+rVV10 gives the slab a gap of over 1.2 eV in all the states concerned.", "search_for_poses": "Poses of the whole molecule were proposed by the learned potential PET-MAD-S 1.6.0 and another learned potential, from 240 starts and by brief heating. DFT relaxed 10 of the lowest. The bound state is the lowest that stayed whole, of those and of the reactions' own starts, and a lower one may exist.", "search_for_reactions": "The sorts of reaction were chosen by rule, from the molecule's groups and the face's sites. Each was searched with the potential PET-MAD (PET-MAD-S 1.6, learned from r²SCAN without spin), with D3(BJ) added, from many docked starts at a few sites of each kind and from the lowest poses, by climbing from half-made bonds and by driving them. A second search with a learned potential proposed further paths. DFT followed the likeliest paths of the likeliest sorts, going by their tops and by how firmly their products are held. A product is its own path's, where one was joined, and a lower one may lie at another site. No barrier was searched for between the gas, the bound state and a path's own start. A lower path, or another reaction altogether, may exist.", "warnings": "The optimiser's points go through the program's interface for dynamics, which can warn of a trajectory's energy whenever the search jumps to an unrelated structure. A real change of electronic state at a given structure shows against its single point, and is then listed as a doubt.", "states": "All of these are r²SCAN+rVV10's, unless a key names another method. An atom's number is its place in the cell, and a bonded neighbour is any atom within about 1.3 times the sum of the covalent radii, which at a saddle can be a mere contact. Energies count from the surface before the step, with any arriving gas far away. An imaginary wavenumber is from DFT's curvature along a direction that the optimiser's model gave, so its size is a lower limit. Atoms' moments are Hirshfeld's. A slab's gap and edges are those of the whole thin slab at its k-points, surface states and underside included, so they aren't the material's own. Where a molecule has no bound empty level, its LUMO is a state of its box. The dipole is the whole cell's, and is positive where its positive end is on top. Positions are those of the molecule and the atoms that hold it, with the vacuum along +z."}, "known_errors": ["This method's transition states missed our check against measurements: r²SCAN+rVV10 put 18 of 19, mostly of small molecules on silicon and metals, lower against the gas than experiments do, and was off by 0.38 eV on average (76% of their mean size, or 3.7 decades in a rate at 250 °C), and rev-vdW-DF2 by 0.30 eV (59%). A second check judged r²SCAN+rVV10's mean errors by pass marks that we fixed beforehand. Its measurements are mostly of small molecules, and its desorptions mostly of weakly bound ones, near 200 K. The 55 free-energy barriers to desorption from metals were 22% off, mostly too high, which passes, but is no better than guessing one value for all (rev-vdW-DF2 was 30% off, mostly too low, and misses). Without Au and Ag r²SCAN+rVV10's error is 32%, which would miss. The 31 on bare oxides and graphite were 18% off, which passes (rev-vdW-DF2 was 29% off, and misses). The 20 prefactors of desorption were 1.5 decades off, mostly too high, which only just passes, but is no better than guessing one value for all. The 16 free-energy barriers to a first reaction on metals were 26% off, mostly too low, which misses (rev-vdW-DF2 was 26% off, mostly too low, and misses). The 14 free-energy barriers to a layer's decomposition on metals were 51% off, mostly too high, which misses, and is no better than guessing one value for all (rev-vdW-DF2 was 50% off, and misses). The worst was four times too high, in a perfect layer that left its fragments no free site, and 3 more layers gave no value. The 10 chances that a precursor reacts at a collision were 4.2 decades off, too high in 8, which misses, and is no better than guessing one value for all (rev-vdW-DF2 was 4.0 decades off, too high in 8, and misses). About half of those references are our estimates from the dose that saturates a face, whereas the calculation is for its best site. The 12 chances that H₂ or CH₄ reacts at a collision with a metal were 1.6 decades off, too high in 12, which passes (rev-vdW-DF2 was 1.0 decades off, too high in 10, and passes). The 43 full layers' densities were 27% off, which misses. On metals the outcome was right for 42 of 43 molecules that react on heating, and 18 of 27 that leave whole, which misses. Another 5 of its slowest cases hadn't ended. No rate was checked for a precursor of Mo, Ru or Hf, on a native oxide, or for any precursor on a layer.", "In r²SCAN+rVV10, 39 bound states moved by 0.02 eV on average (1% of the binding), and by 0.2 eV at most. The tops of 34 fastest reactions moved by 0.11 eV (11% of the barrier): four were lower by 0.1 to 0.5 eV, and three were higher, the worst by 0.8 and 1.2 eV. Once a slower reaction's top fell by 0.5 eV, which made it the fastest. Both searches share their potentials and their rules for sites, so they can miss the same path.", "Outside the rates, energies are electronic ones, extrapolated to no smearing, with no zero-point, thermal or entropy terms and no spin–orbit coupling. They hold for this slab and coverage, and the slab's size wasn't varied for this case.", "The face is one ideal slab, without steps, defects or impurities other than any that its description names, and it carries one such molecule in each cell.", "These are calculated steps on ideal slabs, and no forecast of whether or where a film grows, even where the methods agree. A rule that we built on such steps called 22 of 50 published cases of selective deposition rightly (44%), where always saying “no selectivity” gets 25."], "doubts": ["This is one patch of 1.5 nm² of one glass, whose sites differ from each other and from other patches'. It has a hollow about 5 Å deep. All of its Mo is Mo(VI), where a real native oxide has lower oxides and the metal beneath it, which can take or give electrons.", "Some of these results are doubtful; see the notes after them."], "binding": {"value": {"quantity": "adsorption energy, which is negative where it binds. With its sign turned it's the barrier to desorption, if none lies in the way of adsorption", "eV": {"r²SCAN+rVV10": -1.22, "HSE06-D3(BJ)": -1.16, "optB88-vdW": -1.49, "rev-vdW-DF2": -1.03}, "agreement": "The slab's 4 methods with dispersion agree on the sign, and span 0.46 eV, or 38% of r²SCAN+rVV10's value."}, "held_by": "its charge, as an ion, with no bond or hydrogen bond, going by distances", "shortest_distances_Å": {"its H to the face's O": 2.3}, "states": {"the surface alone": {"bonded_neighbours_Å": {"O10": "Mo57 1.67", "O35": "Mo45 1.83, Mo13 1.97"}, "bader_charges_e": {"O10": -0.73, "O35": -1.02}, "gap_eV": {"r²SCAN+rVV10": 2.29, "HSE06-D3(BJ)": 3.31}, "band_edges_from_the_vacuum_eV": {"r²SCAN+rVV10": {"highest_filled": -8.36, "lowest_empty": -6.07}, "HSE06-D3(BJ)": {"highest_filled": -9.15, "lowest_empty": -5.84}}, "dipole_e_Å": 0.27}, "the free molecule": {"bonded_neighbours_Å": {"Hf106": "O138 1.93, 11 C at 2.26 to 2.56", "H113": "C107 1.08", "H128": "C122 1.09"}, "bader_charges_e": {"Hf106": 2.27, "H113": 0.03, "H128": 0.01}, "homo_lumo_gap_eV": {"r²SCAN+rVV10": 4.4, "HSE06-D3(BJ)": 5.19}}, "the bound molecule": {"bonded_neighbours_Å": {"O10": "Mo57 1.68", "O35": "Mo13 1.89, Mo45 1.90", "Hf106": "O138 1.91, 11 C at 2.24 to 2.57", "H113": "C107 1.08", "H128": "C122 1.09"}, "bader_charges_e": {"O10": -0.78, "O35": -1.08, "Hf106": 2.27, "H113": 0.08, "H128": 0.06, "sum over the atoms from the gas": 0.74}, "moments_muB": {"cell": 0.0, "Mo45": 0.5, "C121": -0.13, "C124": -0.13}, "gap_eV": {"r²SCAN+rVV10": 0.02, "HSE06-D3(BJ)": 0.21}, "dipole_e_Å": 1.17}}, "vibrations": {"method": "r²SCAN+rVV10, harmonic, with imaginary wavenumbers written as negative", "moving_atoms": "C14H20HfO", "zero_point_energy_less_the_reactants_eV": 0.01, "wavenumbers_per_cm": [3254, 3248, 3242, 3238, 3228, 3227, 3225, 3220, 3125, 3121, 3080, 3079, 3078, 3075, 3074, 3022, 3021, 3020, 2996, 2961, 1507, 1503, 1483, 1472, 1469, 1463, 1461, 1457, 1456, 1443, 1441, 1438, 1436, 1400, 1395, 1378, 1355, 1343, 1317, 1275, 1268, 1252, 1240, 1177, 1172, 1166, 1139, 1074, 1069, 1057, 1053, 1051, 1038, 1034, 1022, 988, 983, 939, 926, 921, 917, 895, 888, 858, 841, 830, 822, 816, 811, 641, 633, 628, 621, 615, 608, 593, 579, 483, 466, 350, 341, 336, 333, 280, 273, 261, 242, 238, 230, 218, 217, 199, 164, 158, 150, 146, 133, 112, 101, 97, 90, 75, 62, 56, 45, 36, 29, 22]}, "positions_Å": "O10 2.36 0.88 17.64; Mo13 9.95 4.58 16.80; O35 8.15 4.56 16.21; Mo45 6.80 4.75 14.88; Mo57 2.04 -0.23 16.41; Hf106 3.97 5.00 19.01; C107 6.44 5.39 18.83; C108 6.21 5.19 20.22; C109 6.75 4.08 21.04; C110 5.42 6.29 20.67; C111 5.20 7.15 19.58; C112 5.82 6.58 18.43; H113 7.00 4.72 18.19; H114 6.27 4.03 22.02; H115 7.82 4.21 21.18; H116 6.61 3.11 20.54; H117 5.06 6.42 21.68; H118 4.68 8.10 19.60; H119 5.82 7.01 17.44; C120 2.37 4.92 17.06; C121 1.53 4.80 18.22; C122 0.69 3.64 18.59; C123 1.62 6.03 18.92; C124 2.44 6.91 18.20; C125 2.94 6.20 17.05; H126 2.53 4.15 16.31; H127 0.24 3.77 19.57; H128 1.27 2.71 18.58; H129 -0.11 3.50 17.86; H130 1.09 6.26 19.84; H131 2.65 7.94 18.42; H132 3.59 6.61 16.30; C133 3.14 4.35 20.99; H134 2.32 3.64 20.82; H135 3.91 3.83 21.56; H136 2.75 5.15 21.62; C137 5.06 2.29 17.60; O138 4.45 3.26 18.38; H139 6.12 2.51 17.46; H140 4.59 2.26 16.61; H141 4.95 1.31 18.06"}, "notes_on_the_binding": ["HSE06-D3(BJ)'s values are less sure, since the program warned of the surface alone and the bound molecule (dispersion reference change)."], "reactions": [{"sort": "exchange of its OMe with the face's O–H", "equation": "O–H* + Hf(MeCp)₂Me(OMe) → O–Hf(MeCp)₂Me* + MeOH", "outcome": "DFT joined no sound path from the reactants to the product. Nor did it find a saddle near the proposed top.", "doubts": ["Some of these results are doubtful; see the notes after them."], "values": [{"quantity": "barrier, from the bound molecule to the constrained top", "eV": {"r²SCAN+rVV10": 0.26, "HSE06-D3(BJ)": 0.33, "optB88-vdW": 0.34, "rev-vdW-DF2": 0.2}, "agreement": "The slab's 4 methods with dispersion span 0.14 eV, or 54% of r²SCAN+rVV10's value."}, {"quantity": "energy of the constrained top, from the reactants apart", "eV": {"r²SCAN+rVV10": -0.96, "HSE06-D3(BJ)": -0.83, "optB88-vdW": -1.15, "rev-vdW-DF2": -0.83}, "agreement": "The slab's 4 methods with dispersion agree on the sign, and span 0.32 eV, or 33% of r²SCAN+rVV10's value."}, {"quantity": "reaction energy with the by-product in the gas, from the reactants apart", "eV": {"r²SCAN+rVV10": -1.11, "HSE06-D3(BJ)": -1.36, "optB88-vdW": -1.21, "rev-vdW-DF2": -0.93}, "agreement": "The slab's 4 methods with dispersion agree on the sign, and span 0.43 eV, or 39% of r²SCAN+rVV10's value."}], "notes": ["HSE06-D3(BJ)'s values are less sure, since the program warned of the surface before the step, the surface after the step and the constrained top (dispersion reference change)."], "states": [{"state": "the constrained top", "lengths_Å": {"H101–O138": 1.29, "Hf106–O10": 2.11, "O100–H101": 1.14, "Hf106–O138": 2.23}, "bonded_neighbours_Å": {"O10": "Mo57 1.73, Hf106 2.11", "O100": "H101 1.14, Mo57 2.03, Mo17 2.05", "H101": "O100 1.14", "Hf106": "O10 2.11, O138 2.23, 11 C at 2.36 to 2.61", "O138": "C137 1.41, Hf106 2.23"}, "bader_charges_e": {"O10": -0.93, "O100": -1.18, "H101": 0.64, "Hf106": 2.28, "O138": -1.22}, "gap_eV": {"r²SCAN+rVV10": 0.1, "HSE06-D3(BJ)": 0.66}, "dipole_e_Å": 0.96}, {"state": "the surface after the step", "is": "a minimum", "lengths_Å": {"Hf106–O97": 2.05}, "bonded_neighbours_Å": {"O97": "Mo73 1.78, Hf106 2.05", "Hf106": "O97 2.05, 11 C at 2.24 to 2.56"}, "bader_charges_e": {"O97": -1.03, "Hf106": 2.24}, "gap_eV": {"r²SCAN+rVV10": 0.77, "HSE06-D3(BJ)": 1.39}, "band_edges_from_the_vacuum_eV": {"r²SCAN+rVV10": {"highest_filled": -5.91, "lowest_empty": -5.14}, "HSE06-D3(BJ)": {"highest_filled": -6.33, "lowest_empty": -4.94}}, "dipole_e_Å": 1.0}], "positions_Å": {"the constrained top": "O10 2.64 0.64 17.59; Mo17 4.11 -2.92 16.06; Mo57 2.13 -0.38 16.29; O97 -2.04 0.55 17.46; H98 -2.31 1.46 17.13; O100 2.82 -1.97 17.34; H101 3.30 -1.45 18.23; Hf106 3.45 1.43 19.37; C107 2.53 0.47 21.53; C108 1.43 0.49 20.63; C109 0.67 -0.68 20.11; C110 1.16 1.85 20.35; C111 2.09 2.66 21.06; C112 2.92 1.79 21.81; H113 2.98 -0.42 21.94; H114 -0.03 -0.37 19.33; H115 0.09 -1.15 20.91; H116 1.33 -1.44 19.69; H117 0.38 2.21 19.69; H118 2.13 3.73 21.04; H119 3.72 2.09 22.47; C120 5.80 1.57 20.25; C121 6.00 1.11 18.93; C122 6.67 -0.16 18.52; C123 5.52 2.11 18.06; C124 5.11 3.23 18.83; C125 5.28 2.90 20.18; H126 6.07 1.04 21.15; H127 7.64 0.07 18.07; H128 6.09 -0.71 17.77; H129 6.84 -0.82 19.37; H130 5.50 2.05 16.98; H131 4.74 4.16 18.44; H132 5.07 3.55 21.02; C133 2.43 3.09 18.05; H134 2.97 3.24 17.11; H135 1.40 2.84 17.80; H136 2.43 4.05 18.59; C137 4.34 -1.68 20.12; O138 3.81 -0.76 19.19; H139 3.54 -2.20 20.66; H140 4.97 -1.18 20.85; H141 4.95 -2.44 19.61", "the surface after the step": "O10 2.52 0.88 17.64; Mo17 4.02 -2.92 16.00; Mo57 2.15 -0.22 16.43; O100 2.69 -1.97 17.39; H101 1.98 -2.49 17.76; Hf106 -2.66 0.46 19.64; C107 -1.71 2.56 20.56; C108 -0.69 2.08 19.70; C109 -0.16 2.75 18.48; C110 -0.25 0.84 20.23; C111 -0.94 0.58 21.44; C112 -1.86 1.64 21.64; H113 -2.25 3.48 20.42; H114 -0.34 2.17 17.58; H115 0.92 2.89 18.57; H116 -0.62 3.73 18.35; H117 0.51 0.21 19.78; H118 -0.81 -0.28 22.07; H119 -2.52 1.75 22.48; C120 -4.70 0.93 18.26; C121 -4.93 -0.36 18.80; C122 -5.09 -1.63 18.04; C123 -5.00 -0.21 20.21; C124 -4.83 1.16 20.53; C125 -4.64 1.86 19.32; H126 -4.57 1.14 17.21; H127 -5.59 -1.44 17.09; H128 -5.68 -2.35 18.60; H129 -4.14 -2.11 17.80; H130 -5.17 -1.02 20.91; H131 -4.87 1.59 21.52; H132 -4.48 2.93 19.22; C133 -2.38 -1.68 20.26; H134 -2.99 -2.35 19.66; H135 -1.33 -1.96 20.10; H136 -2.61 -1.89 21.31"}, "notes_on_the_results": {"doubts": ["Its top is no saddle, but a structure on the way that stands in for one, so it's rough."]}}, {"sort": "scission of its Hf–Me bond", "equation": "Hf(MeCp)₂Me(OMe) → Hf(MeCp)₂(OMe)* + Me*", "reacting_bonds": {"where_the_product's_search_began": "with the molecule's Hf brought to an O atom bonded to one Mo, and its C to a Mo atom bonded to five O, across the bond between those", "bonds_to_form": ["Hf106–O3", "C133–Mo13"], "bonds_to_break": ["Hf106–C133"], "bonds_free_to_break_or_stay": ["O3–Mo13"]}, "outcome": "No path for this step was found, so the barrier is unknown. The search ended thus: “The search hadn't ended after 540 DFT calculations.” The product is the lowest that a separate search with the potential found, relaxed by DFT.", "values": [{"quantity": "reaction energy with all the products on the surface, from the reactants apart", "eV": {"r²SCAN+rVV10": -2.03, "HSE06-D3(BJ)": -2.2, "optB88-vdW": -2.22, "rev-vdW-DF2": -1.85}, "agreement": "The slab's 4 methods with dispersion agree on the sign, and span 0.37 eV, or 18% of r²SCAN+rVV10's value."}], "notes": ["HSE06-D3(BJ)'s values are less sure, since the program warned of the surface before the step and the surface after the step (dispersion reference change)."], "states": [{"state": "the surface after the step", "is": "a minimum", "energy_eV": -2.03, "lengths_Å": {"Hf106–O3": 2.09, "C133–Mo13": 2.16, "Hf106–C133": 4.54, "O3–Mo13": 1.77}, "bonded_neighbours_Å": {"O3": "Mo13 1.77, Hf106 2.09", "Mo13": "O23 1.71, O3 1.77, O8 1.86, O35 2.20, O103 2.46, C133 2.16", "Hf106": "O138 1.89, O3 2.09, 10 C at 2.48 to 2.56", "C133": "H134 1.09, H136 1.09, H135 1.09, Mo13 2.16"}, "bader_charges_e": {"O3": -1.05, "Mo13": 2.64, "Hf106": 2.38, "C133": -0.32, "sum over the atoms from the gas": 0.59}, "gap_eV": {"r²SCAN+rVV10": 0.69, "HSE06-D3(BJ)": 1.4}, "band_edges_from_the_vacuum_eV": {"r²SCAN+rVV10": {"highest_filled": -5.23, "lowest_empty": -4.54}, "HSE06-D3(BJ)": {"highest_filled": -5.68, "lowest_empty": -4.28}}, "dipole_e_Å": 1.28}]}], "other_sorts_that_were_searched": [{"sort": "exchange of its Me with the face's O–H", "equation": "O–H* + Hf(MeCp)₂Me(OMe) → O–Hf(MeCp)₂(OMe)* + CH₄", "outcome": "DFT followed it, but its top, its product or its rate was unsound, so its values are left out. As calculated it wasn't clearly faster than those that are given, though it might be."}, {"sort": "a reaction in which its Hf–C bond parts", "equation": "Hf(MeCp)₂Me(OMe) → HfC₁₃H₁₇O* + CH₃*", "outcome": "A proposed pose had this reaction, but DFT found no way to it from the gas."}], "rates": {"about": "Rates are by transition-state theory, from each named method's energies on r²SCAN+rVV10's structures, with a value for each temperature. The spread is the range of the methods' logarithms. rev-vdW-DF2 and optB88-vdW are close kin, so their agreement shows little. Gases are ideal, with their translation, rigid rotation, symmetry number and spin. Calculated vibrations are r²SCAN+rVV10's harmonic ones, of the whole molecule and of the surface's light atoms that it engages. A small imaginary one counts as real, and any under 50 cm⁻¹ is raised to that. Estimated vibrations come from a rule of ours, which turns a gas's rigid motions into soft vibrations and is fitted to calculated ones, so their prefactors are only typical ones. On 919 calculated states, most of them outside that fit, it misses the free energy's thermal part by 12% on average (about 13-fold in a rate at 280 °C), and by far more with bulky ligands, so it's shifted to match a like calculated state where there is one. Every site is taken to cover 0.2 nm², to match the calculated one, to ignore its neighbours and to trap each molecule that strikes it while it's empty. Desorption follows from that by detailed balance. “At once” marks a constant over kT/h, about 10¹³ s⁻¹, where this theory fails and no spread is given. A reaction's rate is how fast an unreacted site is converted for good, if that were its only reaction. A product can fall back until its by-product leaves, or until a further step uses it up, which is assumed to take a second. Only the time that a site spends unreacted is counted, so a rate can exceed that step's. The rate includes the wait for a molecule, so it can't exceed the collisions, and methods that all reach that limit may still differ on the barrier. Tunnelling, other conformers and a weakly bound molecule's free gliding are left out, so the spread isn't the whole error. These are single steps on an ideal face, and not rates of growth.", "celsius": [150, 250, 350, 450], "gas_pressure_Pa": 10, "log10_collisions_with_a_site_per_second": [4.1, 4.1, 4.0, 4.0], "the_whole_molecule": {"vibrations": "calculated", "entropy_of_adsorption_J_per_mol_K_at_250_C_and_1_bar": -212, "desorption": {"log10_prefactor_per_second_at_250_C": 18.9, "arrhenius_activation_energy_eV_at_250_C": {"r²SCAN+rVV10": 1.12, "rev-vdW-DF2": 0.93, "optB88-vdW": 1.39, "HSE06-D3(BJ)": 1.06}, "log10_rate_constant_per_second": {"r²SCAN+rVV10": [5.6, 8.1, 9.9, 11.1], "rev-vdW-DF2": [7.9, 10.0, 11.4, 12.4], "optB88-vdW": [2.3, 5.5, 7.7, 9.2], "HSE06-D3(BJ)": [6.3, 8.8, 10.4, 11.5], "spread": [5.6, 4.5, 3.7, 3.2]}}, "log10_share_of_sites_taken_if_it_did_not_react": {"r²SCAN+rVV10": [-1.5, -4.1, -5.8, -7.1], "rev-vdW-DF2": [-3.7, -5.9, -7.4, -8.4], "optB88-vdW": [0.0, -1.5, -3.6, -5.2], "HSE06-D3(BJ)": [-2.2, -4.7, -6.3, -7.5], "spread": [3.7, 4.4, 3.8, 3.2]}}, "reactions": [{"equation": "O–H* + Hf(MeCp)₂Me(OMe) → O–Hf(MeCp)₂Me* + MeOH", "note": "A constrained structure stands in for its transition state, so its rate is rough.", "vibrations": "calculated and estimated", "over_its_transition_state_from_the_bound_molecule": {"log10_prefactor_per_second_at_250_C": 11.1, "arrhenius_activation_energy_eV_at_250_C": {"r²SCAN+rVV10": 0.26, "rev-vdW-DF2": 0.19, "optB88-vdW": 0.34, "HSE06-D3(BJ)": 0.32}, "log10_rate_constant_per_second": {"r²SCAN+rVV10": [8.1, 8.7, 9.1, 9.4], "rev-vdW-DF2": [8.8, 9.3, 9.6, 9.8], "optB88-vdW": [7.1, 7.9, 8.4, 8.8], "HSE06-D3(BJ)": [7.3, 8.0, 8.5, 8.9], "spread": [1.7, 1.4, 1.2, 1.0]}}, "log10_chance_that_a_colliding_molecule_reacts_before_it_leaves": {"r²SCAN+rVV10": [0.0, -0.1, -0.9, -1.7], "rev-vdW-DF2": [0.0, -0.8, -1.9, -2.6], "optB88-vdW": [0.0, 0.0, -0.1, -0.5], "HSE06-D3(BJ)": [0.0, -0.8, -1.9, -2.6], "spread": [0.0, 0.8, 1.8, 2.1]}, "log10_rate_per_site_per_second_if_it_were_the_only_reaction": {"r²SCAN+rVV10": [4.1, 4.0, 3.2, 2.3], "rev-vdW-DF2": [4.1, 3.3, 2.2, 1.4], "optB88-vdW": [4.1, 4.1, 4.0, 3.5], "HSE06-D3(BJ)": [4.1, 3.2, 2.2, 1.4], "spread": [0.0, 0.9, 1.8, 2.1]}}, {"equation": "Hf(MeCp)₂Me(OMe) → Hf(MeCp)₂(OMe)* + Me*", "note": "No path was found, so it has no rate."}]}, "notes_on_the_results": {"doubts": ["In r²SCAN+rVV10 both the bound molecule and the face have gained spin, so an electron has probably moved between them, and the binding includes that.", "The bound molecule is an ion, with a Bader charge of +0.7 e and no bond to the face.", "The search for poses also met a reacted state (Hf(MeCp)₂Me(OMe) → HfC₁₃H₁₇O* + CH₃*) at about -2.5 eV in r²SCAN+rVV10, below the bound molecule and every product on the surface that is given. No path to it is given, so the molecule may be held more firmly than these values and rates suggest.", "D3's coefficients for Mo switch near these structures, by a step of about 0.18 eV for each such atom, so HSE06-D3(BJ)'s values are less sure."]}, "run_times": ["placing of the adsorbate's starts, by geometry alone: 9 s on 4 vCPUs (Intel Xeon).", "relaxations with a learned potential, and not DFT, 2 runs (141 atoms): 2 to 61 s each on one shared H100.", "anneals by molecular dynamics, and relaxations with a learned potential, and not DFT, 5 runs (135 to 141 atoms): 34 to 60 s each on one shared H100.", "search for poses with the learned potential PET-MAD-S 1.6.0 and D3 (141 atoms): 1,729 s on 16 vCPUs (AMD EPYC).", "r²SCAN+rVV10 relaxation, with the learned potential PET-MAD choosing the steps, 30 runs (105 to 141 atoms): 106 to 5,514 s each on 16 vCPUs (AMD EPYC, Intel Xeon).", "r²SCAN+rVV10 single point, with a search for lower electronic states, 24 runs (105 to 141 atoms): 164 to 1,797 s each on 16 vCPUs (AMD EPYC, Intel Xeon).", "r²SCAN+rVV10 relaxation of a molecule in the DFT code, with the learned potential PET-MAD choosing the steps (36 atoms): 74 s on 16 vCPUs (AMD EPYC).", "r²SCAN+rVV10 single point of a molecule in the DFT code, with a search for lower electronic states (36 atoms): 57 s on 16 vCPUs (AMD EPYC).", "search for the step's paths with the learned potential PET-MAD and D3(BJ), 3 runs (141 atoms): 4,482 to 6,090 s each on 32 vCPUs (AMD EPYC, Intel Xeon).", "first guesses at the step's saddles with the learned potential PET-MAD and D3(BJ), 3 runs (141 atoms): 512 to 639 s each on 16 vCPUs (AMD EPYC).", "searches for saddles and their ends with a learned potential, and not DFT, 9 runs (141 atoms): 19 to 543 s each on one shared H100.", "turning groups about their bonds, with no energies, 3 runs: 3 to 4 s each on 4 vCPUs (AMD EPYC, Intel Xeon).", "checks of the proposed structures with the learned potential PET-MAD and D3(BJ), 3 runs (141 atoms): 438 to 578 s each on 8 vCPUs (AMD EPYC, Intel Xeon).", "r²SCAN+rVV10 search for saddles and their ends in the DFT code, with the learned potential PET-MAD choosing the steps, 4 runs (141 atoms): 5,021 to 20,267 s each on 32 vCPUs (AMD EPYC, Intel Xeon).", "search for the lowest product with the learned potential PET-MAD and D3(BJ), 3 runs (141 atoms): 767 to 1,150 s each on 16 vCPUs (AMD EPYC).", "r²SCAN+rVV10 relaxation of a molecule in the DFT code, with the learned potential PET-MAD choosing the steps, 2 runs (5 to 6 atoms): 25 to 51 s each on 8 vCPUs (AMD EPYC, Intel Xeon).", "r²SCAN+rVV10 single point of a molecule in the DFT code, with a search for lower electronic states, 2 runs (5 to 6 atoms): 22 to 61 s each on 8 vCPUs (AMD EPYC, Intel Xeon).", "r²SCAN+rVV10 search near a path's top in the DFT code, with the learned potential PET-MAD choosing the steps, 3 runs (141 atoms): 733 to 1,143 s each on 16 vCPUs (AMD EPYC, Intel Xeon).", "rev-vdW-DF2 single point, with a search for lower electronic states, 11 runs (105 to 141 atoms): 87 to 830 s each on 16 vCPUs (AMD EPYC, Intel Xeon).", "optB88-vdW single point, with a search for lower electronic states, 11 runs (105 to 141 atoms): 84 to 846 s each on 16 vCPUs (AMD EPYC, Intel Xeon).", "HSE06-D3(BJ) single point, with a search for lower electronic states, 10 runs (135 to 141 atoms): 423 to 3,399 s each on 16 vCPUs (AMD EPYC, Intel Xeon).", "rev-vdW-DF2 single point of a molecule in the DFT code, with a search for lower electronic states (36 atoms): 27 s on 16 vCPUs (AMD EPYC).", "optB88-vdW single point of a molecule in the DFT code, with a search for lower electronic states (36 atoms): 40 s on 16 vCPUs (Intel Xeon).", "HSE06-D3(BJ) single point of a molecule in the DFT code, with a search for lower electronic states (36 atoms): 16 s on one H200.", "rev-vdW-DF2 single point of a molecule in the DFT code, with a search for lower electronic states, 2 runs (5 to 6 atoms): 16 to 36 s each on 8 vCPUs (AMD EPYC, Intel Xeon).", "optB88-vdW single point of a molecule in the DFT code, with a search for lower electronic states, 2 runs (5 to 6 atoms): 16 to 34 s each on 8 vCPUs (AMD EPYC, Intel Xeon).", "HSE06-D3(BJ) single point of a molecule in the DFT code, with a search for lower electronic states, 2 runs (5 to 6 atoms): 18 to 41 s each on 8 vCPUs (AMD EPYC, Intel Xeon).", "HSE06-D3(BJ) single point, with a search for lower electronic states (105 atoms): 27 s on one H200.", "r²SCAN+rVV10 force constants by finite differences in the DFT code, 16 runs (36 to 141 atoms): 488 to 5,221 s each on 16 vCPUs (AMD EPYC, Intel Xeon).", "r²SCAN+rVV10 force constants by finite differences in the DFT code (6 atoms): 345 s on 8 vCPUs (Intel Xeon)."]}